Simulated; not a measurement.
{"molecule": "SbMe2(iPr)", "what": "How isopropyldimethylantimony ionises, takes up an electron and breaks into ions, in the gas", "formula": "C5H13Sb", "ligands": {"Me": "methyl", "iPr": "isopropyl"}, "about": "Each species is calculated as one molecule in vacuum, in its lowest form found. Molecules are chosen to fill series, and some have never been made.", "series": ["The ions of MMe2(iPr), in the gas", "The ions of Sb(iPr)X2, in the gas", "The ions of SbMe2X, in the gas", "Ions by the loss of Me from MMe2(iPr), in the gas", "Ions by the loss of X from Sb(iPr)X2, in the gas", "Ions by the loss of Me from SbMe2X, in the gas", "Ions by the loss of iPr from MMe2(iPr), in the gas", "Ions by the loss of iPr from Sb(iPr)X2, in the gas", "Ions by the loss of X from SbMe2X, in the gas"], "method": {"program": "PySCF 2.15.1, with density fitting. Our own code converges most of its orbitals, by direct minimisation, moves the atoms, and does some of its sums in a faster order.", "structures": "Relaxed in ωB97X-D3(BJ) and def2-TZVP (def2-SVP on C and H past 12 atoms), with core potentials beyond Kr, and with diffuse s and p functions for an anion. Differences of its forces gave the harmonic vibrations. Hirshfeld's charges and spins rest on spherical, spin-restricted Hartree–Fock atoms in their ground configurations, with fractional fillings.", "search": "A neutral's shapes, conformers and spins were searched with the learned potential OrbMol-v2, and then with DFT. Each ion was relaxed in its likely spins, first in def2-SVP, from the neutral's structure, from forms that the potential proposed and, with up to 8 atoms, from stretched and bent ones. It's the lowest form that any start reached, even if its bonds changed. Other isomers weren't searched for, and may lie lower.", "energies": "Differences of single points on those structures, with all electrons and scalar relativity (X2C), in x2c-TZVPPall with diffuse s, p and d functions (on H, x2c-TZVPall with a diffuse s). Each electronic state is the lowest found in ωB97X-D3(BJ), and the other methods start from it. Open shells are unrestricted, and so is a singlet where that was found to lower it. The main method is ωB97M-V, whose VV10 term is added after convergence, and B2GP-PLYP is a double hybrid. Each species has the spin that is lowest in ωB97M-V, unless all three other functionals put another lower. PBE0, and r²SCAN more so, tend to spread a hole or an extra electron too widely, which makes such ions too stable. An anion counts only if it holds its electron, in ωB97M-V and at its own structure, since the energy of one that doesn't depends on the basis.", "CCSD(T)": "On BHandHLYP's determinant of the same state, in x2c-QZVPPall with diffuse s to f functions (on H, x2c-TZVPPall with diffuse s and p). The empty orbitals are cut to the natural ones with fillings over about 10⁻⁴, and MP2 adds the rest. The valence is correlated, with the outer core of groups 1 to 12 and the filled d shell of groups 13 and 14. It isn't extrapolated to a complete basis.", "shared_terms": "Every method's value includes the same spin–orbit shift, from two-component X2C with Boettger's screening, in a split-valence basis, with 30% exact and 70% non-collinear Slater exchange, whose spin part is scaled where a transition metal's spin would otherwise change. In tests that scaling itself lowered a state by up to 0.14 eV (2% of an ionisation energy), and which states had it isn't recorded. The shift can also miss much of a degenerate level's lowering, which matters most in small radicals of heavy metals. Adiabatic values and thresholds are for 0 K, with the same unscaled zero-point energies. Vertical ones have none. An affinity is positive where the anion lies below the neutral.", "neutrals_whose_search_was_refined_in_PBE0-D3(BJ)_in_dft": ["SbMe2(iPr)", "CH3", "SbMe2", "iPr"]}, "checks_against_measurements": ["On 58 measured vertical ionisation energies of main-group molecules (all closed-shell, and mostly halides, hydrides and organics), ωB97M-V is off by a mean of 0.14 eV (1.3%), which passes the limit of 3% that was set beforehand, as do its trends. It had no case like this one, so this counts as unchecked.", "On 34 measured adiabatic ionisation energies of main-group molecules (mostly small hydrides, halides and alkyls, and none of Ga, In, Sn or Zn), ωB97M-V is off by a mean of 0.16 eV (1.6%), which passes the limit of 3% that was set beforehand, as do its trends. It had no case like this one, so this counts as unchecked.", "On 16 measured thresholds of dissociative ionisation (of halomethanes, three hydrides and three carbonyls), ωB97M-V is off by a mean of 0.25 eV (2.1%), which passes the limit of 3% that was set beforehand, as do its trends. It had no case like this one, so this counts as unchecked.", "Vertical affinities and the other thresholds have no check of their own."], "check_of_the_search": "120 of these molecules, of up to 25 atoms, were drawn at random and calculated again from other starts, with twice the search. Of 63 main-group ones, 59 kept their ionisation energies and adiabatic affinity within 0.05 eV (about 0.5% of an ionisation energy), and in 1 a value changed by over 0.2 eV or only one search found the ion. Of 57 with a transition metal, 54 kept their ionisation energies and adiabatic affinity within 0.05 eV (about 0.5% of an ionisation energy), and in none a value changed by over 0.2 eV or only one search found the ion.", "check_in_a_second_code": "Psi4 1.11 repeated ωB97M-V's single points for 56 small molecules drawn at random, from its own first guess and with no search for the electronic state. Of 99 adiabatic ionisation energies and affinities, 88 agree within 0.02 eV (about 0.2% of an ionisation energy, or 1% of an affinity), and 9 differ by over 0.1 eV. In 8 of those Psi4's total energies are the higher, as they would be if it stopped in a higher state. The median difference is 0.3 meV. ", "ionisation": {"vertical_ionisation_energy": {"eV": {"ωB97M-V": 8.15, "PBE0-D3(BJ)": 8.04, "r²SCAN-D4": 8.0, "B2GP-PLYP-D3(BJ)": 8.12, "CCSD(T)": 8.2}, "agreement": "They agree on its sign, and span 0.20 eV (2% of ωB97M-V's).", "of_which_eV": {"spin–orbit": -0.02}}, "adiabatic_ionisation_energy": {"eV": {"ωB97M-V": 7.66, "PBE0-D3(BJ)": 7.55, "r²SCAN-D4": 7.56, "B2GP-PLYP-D3(BJ)": 7.63, "CCSD(T)": 7.72}, "agreement": "They agree on its sign, and span 0.17 eV (2% of ωB97M-V's).", "of_which_eV": {"zero-point": 0.01, "spin–orbit": -0.01}}, "the_ion's_relaxation_from_the_neutral's_structure_in_ωB97M-V_eV": -0.5, "the_orbital_that_is_emptied_in_ωB97M-V": {"percent_on": {"Sb 5p": 57, "C 2p": 19, "Sb 5s": 13, "H 1s": 9}, "rms_radius_Å": 1.9, "without_that_electron_it_is_a": "doublet"}}, "attachment": {"notes": ["At the neutral's structure, SbMe2(iPr)⁻ isn't bound in these calculations, so no vertical affinity is given.", "No form of SbMe2(iPr)⁻ was found that holds its electron and lies less than 1 eV above SbMe2(iPr), in ωB97X-D3(BJ) and without zero-point energy."]}, "breaking": {"a_threshold_is": "The least energy that an electron has to bring, for two parts at rest in their lowest forms. An ion can appear later than that, since no barrier or rate of breaking is calculated, and attachment happens only at the molecule's resonances, which aren't calculated either. A negative threshold means that the step gives out energy. To break a bond into neutrals or an ion pair, an electron usually has to excite the molecule first, which can take several eV more than the energy given. Only the breaks that are listed were calculated, and another, such as one within a ligand or the loss of H2 or HX, may need less.", "breaks": [{"parts": [{"species": "SbMe(iPr)", "name": "isopropyl(methyl)antimony", "spins": {"SbMe(iPr)": "doublet", "SbMe(iPr)⁺": "singlet", "SbMe(iPr)⁻": "singlet"}, "in_ωB97M-V_eV": {"adiabatic ionisation energy": 7.21, "adiabatic electron affinity": 0.96}}, {"species": "CH3", "name": "methyl radical", "spins": {"CH3": "doublet", "CH3⁺": "singlet", "CH3⁻": "singlet"}, "in_ωB97M-V_eV": {"adiabatic ionisation energy": 9.74, "adiabatic electron affinity": 0.05}}], "thresholds": [{"bond dissociation energy at 0 K": "SbMe2(iPr) → SbMe(iPr) + CH3", "eV": {"ωB97M-V": 2.54, "PBE0-D3(BJ)": 2.48, "r²SCAN-D4": 2.31, "B2GP-PLYP-D3(BJ)": 2.47, "CCSD(T)": 2.52}, "agreement": "They agree on its sign, and span 0.23 eV (9% of ωB97M-V's).", "of_which_eV": {"zero-point": -0.2, "spin–orbit": -0.01}}, {"dissociative ionisation": "e⁻ + SbMe2(iPr) → SbMe(iPr)⁺ + CH3 + 2 e⁻", "eV": {"ωB97M-V": 9.75, "PBE0-D3(BJ)": 9.67, "r²SCAN-D4": 9.57, "B2GP-PLYP-D3(BJ)": 9.7, "CCSD(T)": 9.79}, "agreement": "They agree on its sign, and span 0.22 eV (2% of ωB97M-V's).", "of_which_eV": {"zero-point": -0.21, "spin–orbit": -0.02}, "dissociation_energy_of_SbMe2(iPr)⁺_into_these_in_ωB97M-V_eV": 2.09}, {"dissociative ionisation": "e⁻ + SbMe2(iPr) → SbMe(iPr) + CH3⁺ + 2 e⁻", "eV": {"ωB97M-V": 12.28, "PBE0-D3(BJ)": 12.48, "r²SCAN-D4": 12.47, "B2GP-PLYP-D3(BJ)": 12.25, "CCSD(T)": 12.33}, "agreement": "They agree on its sign, and span 0.23 eV (2% of ωB97M-V's).", "of_which_eV": {"zero-point": -0.16, "spin–orbit": -0.01}, "dissociation_energy_of_SbMe2(iPr)⁺_into_these_in_ωB97M-V_eV": 4.62}, {"dissociative attachment": "e⁻ + SbMe2(iPr) → SbMe(iPr)⁻ + CH3", "eV": {"ωB97M-V": 1.58, "PBE0-D3(BJ)": 1.58, "r²SCAN-D4": 1.41, "B2GP-PLYP-D3(BJ)": 1.55, "CCSD(T)": 1.5}, "agreement": "They agree on its sign, and span 0.17 eV (11% of ωB97M-V's).", "of_which_eV": {"zero-point": -0.24, "spin–orbit": -0.01}}, {"dissociative attachment": "e⁻ + SbMe2(iPr) → SbMe(iPr) + CH3⁻", "eV": {"ωB97M-V": 2.49, "PBE0-D3(BJ)": 2.56, "r²SCAN-D4": 2.44, "B2GP-PLYP-D3(BJ)": 2.52, "CCSD(T)": 2.47}, "agreement": "They agree on its sign, and span 0.12 eV (5% of ωB97M-V's).", "of_which_eV": {"zero-point": -0.23, "spin–orbit": -0.01}}, {"ion pair": "e⁻ + SbMe2(iPr) → SbMe(iPr)⁺ + CH3⁻ + e⁻", "eV": {"ωB97M-V": 9.69, "PBE0-D3(BJ)": 9.75, "r²SCAN-D4": 9.7, "B2GP-PLYP-D3(BJ)": 9.75, "CCSD(T)": 9.74}, "agreement": "They agree on its sign, and span 0.06 eV (1% of ωB97M-V's).", "of_which_eV": {"zero-point": -0.24, "spin–orbit": -0.02}}]}, {"parts": [{"species": "SbMe2", "name": "dimethylantimony", "spins": {"SbMe2": "doublet", "SbMe2⁺": "singlet", "SbMe2⁻": "singlet"}, "in_ωB97M-V_eV": {"adiabatic ionisation energy": 7.47, "adiabatic electron affinity": 0.84}}, {"species": "iPr", "name": "isopropyl radical", "spins": {"iPr": "doublet", "iPr⁺": "singlet", "iPr⁻": "singlet"}, "in_ωB97M-V_eV": {"adiabatic ionisation energy": 7.24, "adiabatic electron affinity": -0.29}}], "thresholds": [{"bond dissociation energy at 0 K": "SbMe2(iPr) → SbMe2 + iPr", "eV": {"ωB97M-V": 2.23, "PBE0-D3(BJ)": 2.14, "r²SCAN-D4": 1.98, "B2GP-PLYP-D3(BJ)": 2.22, "CCSD(T)": 2.28}, "agreement": "They agree on its sign, and span 0.30 eV (13% of ωB97M-V's).", "of_which_eV": {"zero-point": -0.17, "spin–orbit": -0.01}}, {"dissociative ionisation": "e⁻ + SbMe2(iPr) → SbMe2⁺ + iPr + 2 e⁻", "eV": {"ωB97M-V": 9.7, "PBE0-D3(BJ)": 9.66, "r²SCAN-D4": 9.58, "B2GP-PLYP-D3(BJ)": 9.69, "CCSD(T)": 9.77}, "agreement": "They agree on its sign, and span 0.19 eV (2% of ωB97M-V's).", "of_which_eV": {"zero-point": -0.19, "spin–orbit": -0.03}, "dissociation_energy_of_SbMe2(iPr)⁺_into_these_in_ωB97M-V_eV": 2.04}, {"dissociative ionisation": "e⁻ + SbMe2(iPr) → SbMe2 + iPr⁺ + 2 e⁻", "eV": {"ωB97M-V": 9.47, "PBE0-D3(BJ)": 9.52, "r²SCAN-D4": 9.4, "B2GP-PLYP-D3(BJ)": 9.55, "CCSD(T)": 9.69}, "agreement": "They agree on its sign, and span 0.29 eV (3% of ωB97M-V's).", "of_which_eV": {"zero-point": -0.16, "spin–orbit": -0.01}, "dissociation_energy_of_SbMe2(iPr)⁺_into_these_in_ωB97M-V_eV": 1.81}, {"dissociative attachment": "e⁻ + SbMe2(iPr) → SbMe2⁻ + iPr", "eV": {"ωB97M-V": 1.39, "PBE0-D3(BJ)": 1.37, "r²SCAN-D4": 1.21, "B2GP-PLYP-D3(BJ)": 1.42, "CCSD(T)": 1.38}, "agreement": "They agree on its sign, and span 0.21 eV (15% of ωB97M-V's).", "of_which_eV": {"zero-point": -0.2, "spin–orbit": -0.01}}, {"dissociative attachment": "e⁻ + SbMe2(iPr) → SbMe2 + iPr⁻", "eV": {"ωB97M-V": 2.52, "PBE0-D3(BJ)": 2.55, "r²SCAN-D4": 2.4, "B2GP-PLYP-D3(BJ)": 2.56, "CCSD(T)": 2.51}, "agreement": "They agree on its sign, and span 0.16 eV (6% of ωB97M-V's).", "of_which_eV": {"zero-point": -0.22, "spin–orbit": -0.01}}, {"ion pair": "e⁻ + SbMe2(iPr) → SbMe2⁻ + iPr⁺ + e⁻", "eV": {"ωB97M-V": 8.63, "PBE0-D3(BJ)": 8.74, "r²SCAN-D4": 8.64, "B2GP-PLYP-D3(BJ)": 8.75, "CCSD(T)": 8.79}, "agreement": "They agree on its sign, and span 0.16 eV (2% of ωB97M-V's).", "of_which_eV": {"zero-point": -0.19, "spin–orbit": -0.01}}]}], "notes": ["In ωB97M-V the lowest dissociative ionisation here is e⁻ + SbMe2(iPr) → SbMe2 + iPr⁺ + 2 e⁻, at 9.47 eV. It's the lowest in the other methods too.", "In ωB97M-V the lowest dissociative attachment here is e⁻ + SbMe2(iPr) → SbMe2⁻ + iPr, at 1.39 eV. It's the lowest in the other methods too."]}, "structures": [{"species": "SbMe2(iPr)", "spin": "singlet", "in_ωB97X-D3(BJ)": {"parts": [{"part": "Sb", "count": 1, "Hirshfeld_charge_e": 0.26}, {"part": "Me", "count": 2, "distances_Å": {"Sb–C": 2.142}, "Hirshfeld_charge_e": -0.09}, {"part": "iPr", "count": 1, "distances_Å": {"Sb–C": 2.155}, "Hirshfeld_charge_e": -0.07}], "angles_degrees": {"C–Sb–C": [94, 95]}, "zero_point_energy_eV": 4.545, "atoms_Å": "Sb 0.000 0.000 0.000; C -1.453 1.493 0.497; H -1.159 2.001 1.427; H -1.524 2.238 -0.310; H -2.440 1.034 0.653; C 1.552 1.414 -0.423; H 1.194 2.168 -1.141; H 1.856 1.921 0.505; H 2.432 0.906 -0.842; C -1.997 -0.895 -2.114; C -0.633 -0.210 -2.049; C 0.426 -0.962 -2.855; H -2.345 -0.996 -3.157; H -1.953 -1.911 -1.684; H -2.767 -0.332 -1.561; H -0.723 0.819 -2.437; H 0.127 -1.063 -3.913; H 0.578 -1.981 -2.458; H 1.401 -0.448 -2.834"}}, {"species": "SbMe2(iPr)⁺", "spin": "doublet", "⟨S²⟩_in_ωB97M-V": 0.75, "starts_relaxed": {"by the learned potential": 22, "by DFT": 3}, "in_ωB97X-D3(BJ)": {"parts": [{"part": "Sb", "count": 1, "Hirshfeld_charge_e": 0.63, "Hirshfeld_spin": 0.69}, {"part": "Me", "count": 2, "distances_Å": {"Sb–C": 2.104}, "Hirshfeld_charge_e": 0.09, "Hirshfeld_spin": 0.08}, {"part": "iPr", "count": 1, "distances_Å": {"Sb–C": 2.142}, "Hirshfeld_charge_e": 0.2, "Hirshfeld_spin": 0.15}], "angles_degrees": {"C–Sb–C": [106, 108, 110]}, "zero_point_energy_eV": 4.553, "atoms_Å": "Sb 0.000 0.000 0.000; C -0.869 1.673 0.932; H -1.774 1.369 1.474; H -0.128 2.092 1.631; H -1.123 2.423 0.171; C 1.866 0.634 -0.734; H 2.493 0.899 0.131; H 2.339 -0.173 -1.309; H 1.723 1.516 -1.373; C 1.240 -2.624 0.815; C 0.328 -1.564 1.426; C 0.899 -0.887 2.675; H 2.228 -2.212 0.553; H 1.406 -3.424 1.553; H 0.802 -3.087 -0.082; H -0.671 -1.977 1.631; H 0.208 -0.152 3.115; H 1.082 -1.661 3.439; H 1.865 -0.395 2.476"}}], "run_times": ["ωB97X-D3(BJ) relaxations of a neutral species, with its vibrations, and its single points in four functionals and with spin–orbit coupling, and its ions at that structure, its Hartree–Fock orbitals and its dipole in small fields, in PySCF, 2 runs (15 to 19 atoms): 497 to 612 s each on 8 vCPUs (AMD EPYC).", "CCSD(T) in a quadruple-zeta basis, in PySCF, 3 runs (19 atoms): 200 to 2,608 s each on 16 vCPUs (AMD EPYC).", "search over the ions' shapes, conformers and spins, with the learned potential OrbMol-v2, 5 runs (4 to 19 atoms): 24 to 68 s each on 4 vCPUs (AMD EPYC, Intel Xeon).", "ωB97X-D3(BJ) relaxations of a cation, with its vibrations, and its single points in four functionals and with spin–orbit coupling, in PySCF, 2 runs (15 to 19 atoms): 367 to 714 s each on 8 vCPUs (AMD EPYC).", "ωB97X-D3(BJ) relaxations of an anion, in PySCF (19 atoms): 261 s on 8 vCPUs (AMD EPYC).", "search over shapes, conformers and spins, with the learned potential OrbMol-v2 (15 atoms): 37 s on 4 vCPUs (AMD EPYC).", "CCSD(T) in a quadruple-zeta basis, in PySCF, 6 runs (15 atoms): 168 to 1,248 s each on 8 vCPUs (AMD EPYC).", "ωB97X-D3(BJ) relaxations of an anion, with its vibrations, and its single points in four functionals and with spin–orbit coupling, in PySCF (15 atoms): 351 s on 8 vCPUs (AMD EPYC).", "ωB97X-D3(BJ) relaxations of a neutral species, with its vibrations, and its single points in four functionals and with spin–orbit coupling, and its ions at that structure, its Hartree–Fock orbitals and its dipole in small fields, in PySCF, 3 runs (4 to 10 atoms): 35 to 483 s each on 4 vCPUs (AMD EPYC).", "CCSD(T) in a quadruple-zeta basis, in PySCF, 9 runs (4 to 10 atoms): 9 to 308 s each on 4 vCPUs (AMD EPYC).", "ωB97X-D3(BJ) relaxations of a cation, with its vibrations, and its single points in four functionals and with spin–orbit coupling, in PySCF, 3 runs (4 to 10 atoms): 17 to 198 s each on 4 vCPUs (AMD EPYC).", "ωB97X-D3(BJ) relaxations of an anion, with its vibrations, and its single points in four functionals and with spin–orbit coupling, in PySCF, 3 runs (4 to 10 atoms): 29 to 364 s each on 4 vCPUs (AMD EPYC)."]}